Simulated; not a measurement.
{"formula": "ZnTiSn(PO4)3", "space_group": "R3c", "property": "relaxed structure and formation energy", "method": {"name": "r²SCAN+U (U = 1.4 eV on Ti)", "program": "dft", "known_error": "On oxides and halides with a U in our tests, it missed measured formation enthalpies by 0.03 eV per atom and volumes by 1% on average. Its competing phases and elements may have used any of our builds. Put on one zero, their energies agreed within 0.13 meV per atom in nine of ten, but about one magnetic run in fifty ended in another state."}, "notes": ["A learned potential took the relaxation's first steps, and DFT finished it. No distortion of lower symmetry was looked for, except any that an order of spins or orbitals brings, so the crystal may be unstable against one.", "The values with spin–orbit coupling rest on a further run, with no atom moved and the spins started along c. All the others leave it out.", "The hull is built from a list of measured and predicted phases of these elements, in the same method. Most of those were relaxed by a learned potential and then loosely by DFT, which in a few left the potential's cell as it was.", "The energies of the metals with a U, and of O₂, F₂ and Cl₂, each have a shift that is fitted to measured formation enthalpies.", "A label such as O1 counts that element's sites, in the structure's order.", "Our list of phases has no other structure of this formula, so none was compared.", "The relaxed crystal is itself among the listed phases, one from the Materials Project.", "In our tests on six oxides and oxyhalides of Ti or V with one d electron, the gap in r²SCAN with a U was 0.1 to 0.7 eV too narrow in three, but about 0.8 too wide in the three whose measured gaps are only 0.1 to 0.2 eV.", "r²SCAN+U can choose the wrong magnetic order, or give one to a crystal that really has none.", "A U can give moments to a compound with one d electron that really has none, as it does the metal SrVO₃, and VO₂, whose ions really pair."], "caution": "Some of these results are doubtful; see the notes after them.", "values": {"formation_energy_eV_per_atom": -2.445, "energy_above_hull_meV_per_atom": 47, "band_gap_eV": 1.26, "gap_is_direct": true, "least_direct_gap_eV": 1.26, "density_g_per_cm3": 3.8, "volume_Å3_per_atom": 12.55, "magnetic_order": "ferromagnetic", "kind_of_order_is_decided_in_this_method": false, "net_moment_μB_per_formula_unit": 1.0, "formation_energy_with_spin_orbit_eV_per_atom": -2.443, "band_gap_with_spin_orbit_eV": 1.27, "dimensions_of_bonding": 3, "is_polar": true, "nearest_neighbours_Å": {"P–O": 1.5, "Ti–O": 1.98, "Sn–O": 1.99, "Zn–O": 2.13}, "neighbours": {"Zn": "6 O (3 at 2.13 and 3 at 2.23 Å)", "Ti": "6 O (3 at 1.98 and 3 at 2.09 Å) [TiO₆ octahedron, angles 79 to 99°]", "Sn": "6 O (3 at 1.99 and 3 at 2.07 Å) [SnO₆ octahedron, angles 78 to 100°]", "P": "4 O at 1.50 to 1.57 Å", "O1": "1 P at 1.53 Å and 1 Sn at 1.99 Å (P–O–Sn 151°)", "O2": "1 P at 1.57 Å, 1 Sn at 2.07 Å and 1 Zn at 2.23 Å", "O3": "1 P at 1.50 Å and 1 Ti at 1.98 Å (P–O–Ti 152°)", "O4": "1 P at 1.54 Å, 1 Ti at 2.09 Å and 1 Zn at 2.13 Å"}, "shortest_distances_of_other_pairs_Å": {"Zn–Ti": 2.9, "Zn–Sn": 3.08}, "lowest_mixture_of_other_formulas": [{"formula": "Ti4Sn(PO4)6", "space_group": "R-3", "share_of_atoms": 0.486, "formation_energy_eV_per_atom": -2.755, "structure_is_by_analogy": true}, {"formula": "Zn3(PO4)2", "space_group": "C2/c", "share_of_atoms": 0.241, "formation_energy_eV_per_atom": -2.224, "structure_is_from": "the Materials Project"}, {"formula": "Sn5(PO4)6", "space_group": "R-3", "share_of_atoms": 0.162, "formation_energy_eV_per_atom": -2.275, "structure_is_by_analogy": true}, {"formula": "SnPO4", "space_group": "P2_1/c", "share_of_atoms": 0.111, "formation_energy_eV_per_atom": -2.233, "structure_is_by_analogy": true}], "energy_above_that_mixture_meV_per_atom": 47}, "structure": {"cell": {"a": 8.685, "c": 20.749}, "sites": [["Zn", "6a", 0, 0, -0.001], ["Ti", "6a", 0, 0, 0.1386], ["Sn", "6a", 0, 0, 0.3508], ["P", "18b", -0.0009, 0.2975, 0.2436], ["O", "18b", 0.0011, 0.2028, 0.3055], ["O", "18b", 0.0128, 0.179, 0.9195], ["O", "18b", 0.1399, 0.4605, 0.8507], ["O", "18b", 0.1644, 0.4836, 0.237]], "relaxed_in": "r²SCAN+U (U = 1.4 eV on Ti)", "before_relaxation": {"source": "a calculated one from the Materials Project", "space_group": "R3c", "cell": {"a": 8.768, "c": 21.199}, "sites": [["Zn", "6a", 0, 0, 0], ["Ti", "6a", 0, 0, 0.14], ["Sn", "6a", 0, 0, 0.3498], ["P", "18b", 0.0024, 0.2983, 0.2436], ["O", "18b", 0.0038, 0.206, 0.3053], ["O", "18b", 0.0119, 0.1812, 0.9175], ["O", "18b", 0.1397, 0.4681, 0.852], ["O", "18b", 0.1688, 0.4846, 0.2385]]}}, "notes_on_the_results": {"notes": ["The lowest orders that were compared lie within 1 meV per magnetic atom of each other, so in this method the crystal would order only below about 10 K, if at all, unless other pairs of spins couple more strongly.", "Through its 6 O, Zn shares faces with 1 Ti and 1 Sn, and corners with 6 P. Through its 6 O, Ti shares a face with 1 Zn, and corners with 6 P. Through its 6 O, Sn shares a face with 1 Zn, and corners with 6 P. Through its 4 O, P shares corners with 2 Zn, 2 Ti and 2 Sn.", "The formation energy is relative to hcp Zn, Ti's fitted energy, grey Sn, black P (measured enthalpies usually start from red P or else from white P, which lies higher) and O₂'s fitted energy.", "The magnetic order is undecided, since the lowest states are too close to rank with confidence.", "Occupations of the d shells' natural orbitals, out of 1 for each spin, with U = 1.4 eV on Ti: Ti, majority 0.98, 0.20 × 2, 0.10 × 2 and minority 0.19 × 2, 0.09 × 2, 0.06.", "The electrons with a U may settle in several states, and this is the lowest that a search found in this cell.", "The band gap is direct, at Γ. Both edges of the gap belong to the majority spin."]}, "run_times": {"relaxation_and_ground_state": ["The learned potential PET-MAD, first guess at the structure, which DFT may not use (36 atoms): 16 s on 4 vCPUs (AMD EPYC).", "r²SCAN+U single point, 6 runs (36 atoms): from 14 s (16 k-points, light settings) to 36 s (3×3×3 k-mesh, spin-polarised) on 4 vCPUs (AMD EPYC), summing to 2.5 min.", "r²SCAN+U single point, 8 runs (spin-polarised): from 14 s (36 atoms, 32 k-points, light settings) to 3.4 min (72 atoms, 64 k-points) on 16 vCPUs (AMD EPYC), summing to 6.3 min.", "r²SCAN+U search for the lowest filling of the orbitals, 2 runs (36 atoms, 9 k-points, spin-polarised, light settings): 26 s to 2.0 min each on 4 vCPUs (AMD EPYC).", "r²SCAN+U relaxation (36 atoms, 50 k-points, spin-polarised, 7 steps): 44 s on 16 vCPUs (AMD EPYC).", "r²SCAN+U single point with band energies, 3 runs (36 atoms, spin-polarised): from 12 s (16 k-points, bands at 8 k-points) to 63 s (128 k-points, bands at 35 k-points) on 16 vCPUs (AMD EPYC), summing to 2.1 min.", "r²SCAN+U+SOC single point with band energies (36 atoms, 16 k-points, bands at 8 k-points): 31 s on 16 vCPUs (AMD EPYC).", "Together these used 2.9 vCPU-hours."]}}